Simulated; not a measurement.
{"formula": "YSc2Ru", "space_group": "Immm", "property": "Bader charges", "method": {"name": "r²SCAN, with Bader's analysis of the density", "program": "our DFT code", "known_error": "In our tests on over 100 crystals, our DFT code's and VASP's mean charges of an element differed by 0.01 e in the median, and by about 0.3 e at most, in perchlorates, where our DFT code's match a calculation with all the electrons."}, "notes": ["A Bader charge is not an oxidation state: in a salt it's usually smaller, and in an alloy it also counts how the atoms share the space.", "Our own script averages the atoms' charges, and gives any maximum of the density on a bond between two like atoms of a non-metal or metalloid to those atoms.", "Electrons between the atoms, as in an electride, count as an atom's unless the density has a maximum there."], "values": {"mean_charges_e": {"Y": 0.95, "Sc": 0.98, "Ru": -2.91}, "mean_basin_volumes_Å3": {"Y": 21.4, "Sc": 16.1, "Ru": 36.0}}, "structure": {"cell": {"a": 3.393, "b": 5.091, "c": 10.366}, "sites": [["Y", "2a", 0, 0, 0], ["Sc", "4j", 0.5, 0, 0.3014], ["Ru", "2c", 0.5, 0.5, 0]], "relaxed_in": "r²SCAN", "starting_structure": "a calculated one from the Alexandria database"}, "ground_state": {"method": "r²SCAN", "program": "our DFT code", "energy_above_hull_meV_per_atom": 76, "magnetic_order": "none"}, "run_times": {"this_property": ["Our DFT code, r²SCAN single point with Bader charges (4 atoms, 2,560 k-points): 40 s on 4 vCPUs (Intel Xeon)."]}}